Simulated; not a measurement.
{"formula": "SnB2O3F2", "space_group": "P31m", "property": "point defect", "of": {"defect": "Sn vacancy"}, "method": {"name": "DD-RSH-CAM supercell at one k-point, with the atoms held where r²SCAN+rVV10 left them after a search in PBEsol, and corrected for its size", "program": "VASP 6.6.1, with our DFT code for the band gap and the permittivities, and pydefect 0.10.1 for the correction"}, "notes": ["Charges from +4 to −2 were calculated, in a supercell of 96 atoms whose images lie 10.1 Å apart. There, at one mean-value k-point, away from Γ, VASP relaxed 25 defect structures with PBEsol, and then, with r²SCAN+rVV10, the best at each charge that the defect held. A relaxation stops, often at its first step in the second functional, once it is predicted to gain under 4 meV more in the first or 8 meV in the second, and that gain is counted. One that runs out of steps may have up to 50 meV left. The size correction (after Kumagai and Oba) uses a static permittivity of 8.9 to 12.7 by axis.", "In our tests on nine oxides of Zn, Cd or main-group metals, DD-RSH-CAM's gap was always wider than the measured one, by 0.7 eV on average. So this gap may be too wide, and levels may lie nearer one edge or both than is given.", "The remaining notes are on the crystal's structure and ground state.", "The gap in r²SCAN+rVV10 is typically 20 to 30% too narrow, by our tests."], "caution": "Some of these results are doubtful; see the notes after them.", "values": {"host_band_gap_eV": 7.18, "stable_charges": [0, -1, -2], "further_charges_may_be_stable": true, "transition_levels": [{"charges": "0/-1", "above_valence_band_eV": null, "below_conduction_band_eV": null}, {"charges": "-1/-2", "above_valence_band_eV": 0.99, "below_conduction_band_eV": 6.19}]}, "structure": {"cell": {"a": 4.497, "c": 4.67}, "sites": [["Sn", "1a", 0, 0, 0], ["B", "2b", "1/3", "2/3", 0.4104], ["O", "3c", 0.3924, 0, 0.3059], ["F", "2b", "1/3", "2/3", 0.7148]], "relaxed_in": "r²SCAN+rVV10", "starting_structure": "a calculated one from the Open Quantum Materials Database"}, "ground_state": {"method": "r²SCAN+rVV10", "program": "our DFT code", "energy_above_hull_meV_per_atom": 0, "magnetic_order": "none"}, "notes_on_the_results": {"notes": ["VASP then ran DD-RSH-CAM on three of the defect's structures and on the perfect cell, with the atoms held. Those are the states that were stable in r²SCAN or might become so, and the hybrid hasn't tested any other charge. The valence-band top is the perfect cell's highest level, moved by r²SCAN's step from its k-point to the true top, and the gap of 7.2 eV is DD-RSH-CAM's by our DFT code. These values leave out spin–orbit coupling, which narrows the ground state's gap by 0.05 eV. DD-RSH-CAM's share of exact exchange falls from 100% at short range to 30% at long range, which is the inverse of the crystal's electronic permittivity, and is half way between at 0.3 Å.", "As the Fermi level rises through the gap, the defect's charge goes from 0 to −1, then −2. (0/−1) isn't settled: at a charge of 0, a further hole may well be held like the one before it, but this method can't show by how much. (−1/−2) lies 0.99 eV above the valence-band top and 6.19 eV below the conduction-band bottom. It isn't known whether the defect can turn positive.", "Counting from the valence-band top, the study from r²SCAN+rVV10's energies, in HSE06's gap of 5.8 eV, has (0/−1) not settled; (−1/−2) at 1.16 eV. That puts (−1/−2) 4.65 eV below HSE06's conduction-band bottom. That study's energy at a charge of −1 isn't plain r²SCAN's, whose self-interaction tends to spread a carrier. The trapped hole's energy is taken from its orbital, as calculated in the same structure without that carrier.", "At a charge of −2, its 3 nearest O (at first 2.27 Å away) move about 0.05 Å outwards. At a charge of −1, with one unpaired electron and 84% of the atoms' spin on one O, its 3 nearest O (at first 2.27 Å away) move about 0.05 Å outwards.", "At a charge of 0, DD-RSH-CAM leaves a force of 1.7 eV/Å, net of any in the perfect cell, on an atom of a localised state that misses being stable by 0.30 eV, so that state might gain up to some tenths of an eV by relaxing. With self-interaction taken out, the study in r²SCAN traps a hole 1.16 eV from the valence-band top, at a charge of −1. Methods can differ by half an eV or more on such a carrier, even on one structure.", "At a charge of 0 at least one starting structure didn't settle, or rearranged the whole cell, and is left out. At a charge of 0 or above, the vacancy's holes can bond the anions around it in many ways. So further starting structures brought those anions together, or moved one towards the empty site. The most promising new structures, if any, were also relaxed in r²SCAN+rVV10, and count where it finds them clearly lower. A still lower one isn't ruled out.", "These further numbers aren't settled. By DD-RSH-CAM's own states, at 0, −1 and −2, (0/−1) lies 0.14 eV inside the valence band."], "on_the_method": {"known_error": "This sort of defect wasn't checked systematically, but donors' levels deeper than 0.1 eV were 0.4 eV from measured ones on average, and anion vacancies' 0.2 eV."}}, "run_times": {"this_property": ["Our DFT code, r²SCAN DFPT permittivity and Born charges with their ground state (8 atoms, 5×5×5 k-mesh, further k-points of its own for the field's response): 7 s on 4 vCPUs (AMD EPYC).", "Our DFT code, RPA@r²SCAN dielectric matrix at one q-point with its ground state (8 atoms, 2×2×2 k-mesh, 734 empty bands, 150 eV screening cutoff): 12 s on 4 vCPUs (Intel Xeon).", "Our DFT code, DD-RSH-CAM single point (8 atoms, 81 k-points): 17 s on 16 vCPUs (Intel Xeon).", "Our DFT code, DD-RSH-CAM's screened stand-in single point with band energies (8 atoms, 81 k-points, bands at 3 k-points): 27 s on 16 vCPUs (Intel Xeon).", "Our DFT code, r²SCAN single point (8 atoms, 5×5×5 k-mesh): 3 s on 4 vCPUs (Intel Xeon 6975P-C).", "Our DFT code, r²SCAN single point (8 atoms, 648 k-points): 11 s on 4 vCPUs (Intel Xeon).", "Our DFT code, r²SCAN single point with band energies, 3 runs (8 atoms): from 6 s (5×5×5 k-mesh, bands at 24 k-points) to 11 s (5×5×5 k-mesh, bands at 108 k-points) on 4 vCPUs (Intel Xeon), summing to 24 s.", "Our DFT code, HSE06 single point with band energies (8 atoms, 81 k-points, bands at 3 k-points): 16 s on 16 vCPUs (Intel Xeon).", "Our DFT code, r²SCAN DFPT Γ-point phonons, permittivity and Born charges with their ground state (8 atoms, 5×5×5 k-mesh, further k-points of its own for the field's response): 33 s on 4 vCPUs (Intel Xeon).", "pydefect, finite-size charge corrections, 29 runs: 2 to 5 s each on 4 vCPUs, summing to 78 s.", "Its runs, timed or not, include those on the perfect crystal, and the semilocal search for the defect's structures."]}}